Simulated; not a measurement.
{"material": "amorphous SiO₂/largely crystalline HfO₂ with an oxide layer of 75% Ti and 25% W", "family": "dipole layers between amorphous silica and largely crystalline hafnia", "design": {"dopant": "W", "codopant": "Ti", "share": 75}, "added_cations_1e14_per_cm2": {"Ti": 5.44, "W": 1.81}, "method": "Learned potentials made this structure. NEP89 quenched the two films, and PET-MAD relaxed them, and then, with every mass set to 25 u, melted the middle of the stack at 5000 K, held it at 3200 K for 4.5 ps, cooled it to 1400 K in 9 ps and then to 100 K, and relaxed it. r²SCAN at 500 eV (PAW, Γ point, dipole correction) then relaxed it for up to 12 steps, towards 0.12 eV/Å. Atoms tagged 0 stayed where the potentials put them, and those tagged 2 moved as one body. The undoped stacks' and crystalline oxides' values were calculated beforehand in the DFT code, with the same PAW files. A threshold shift is the vacuum step of a blank, which is the same stack with a layer of HfO₂, less this stack's.", "check_against_measurements": "This method missed its check: for six elements, differences between mean shifts were 0.32 V off, where 0.25 was allowed and predicting no change gives 0.44. That supports a large change's direction, and not its size. The other quantities are unchecked. Measured with Ti alone, in other stacks: about +0.25 V for 1 nm of its oxide (Maeng et al., Applied Physics Letters 96, 082905, 2010). No measured shift was compared for W.", "limits": "There is no silicon channel, gate metal or fixed charge, and the layer was put at the interface by hand. The potentials have no explicit long-range electrostatics. PET-MAD's energies favour large dipoles more than r²SCAN's do, so it probably exaggerates differences between layers. The slab's free faces can set its gap. The melt's height is fixed by an assumed volume for each oxide, which the added thickness mostly repeats.", "note": "This is one small glass. Its step scatters from glass to glass by 0.6 to 1.2 V, depending on the layer, so only the mean of many is a prediction. A state's shares are as the DFT code divides it among the atoms, and another division would give other shares.", "zero_of_the_shifts": "The blank only adds HfO₂ to HfO₂, which should shift nothing, yet its vacuum step lies 0.26 ± 0.05 V from that of the stack with no layer, for an unknown cause. So the zero of these shifts is unsure by about that much, and those from the blank were mostly more negative than the measured ones. This layer's mean shift is negative from the blank and positive from the stack with no layer, so the calculation doesn't show which way it moves a threshold.", "threshold_shift_of_all_cells_V": {"mean": -0.244, "standard_error": 0.078, "cells": 125, "mean_from_the_stack_with_no_layer": 0.011}, "r2SCAN": {"vacuum_step_hafnia_less_silica_eV": 0.117, "slab_gap_eV": 2.424, "highest_filled_state_shares": {"Si": 0.0, "O": 0.95, "Hf": 0.05, "Ti": 0.0, "W": 0.0}, "lowest_empty_state_shares": {"Si": 0.01, "O": 0.23, "Hf": 0.0, "Ti": 0.68, "W": 0.08}, "threshold_shift_V": -1.59, "largest_force_left_eV_per_angstrom": 0.086, "dopants": {"Ti": {"effective_coordination_number": 3.77, "oxygen_bond_angstrom": 1.832, "share_of_its_oxygens_on_Si": 0.41, "share_of_its_oxygens_on_Hf": 0.27}, "W": {"effective_coordination_number": 4.66, "oxygen_bond_angstrom": 1.85, "share_of_its_oxygens_on_Si": 0.2, "share_of_its_oxygens_on_Hf": 0.4}}, "Si_O_Si_bridges": 42, "oxygens_on_one_Si": 12, "O_O_bonds": 0}, "structure_from_the_learned_potentials": {"cell_angstrom": [10.5, 10.5, 29.0], "elements": "Si Si O O O O O Si O O Si O O O Si O O O Si O O Si Si O O O O Si O O O O Si O Si O Si O Si O O O O O Si O Si Si Si O O Si Si O O O O O O Si O O O O O Si O Si Si O Si O O O O Hf O Hf Hf Hf O O O O O O Hf Hf Hf O O O Hf Hf Hf O O O O O Hf O O O O Hf Hf O O Hf O Hf O O O Hf Hf O O O Hf Hf O O Hf O Hf Hf O Hf O Hf O O O O O O O O O O O O Ti Ti O Ti W O W Ti O O O O O O O O O O O O O O O O Ti Ti", "tags": "00011101010000001100100100011011000111101101111110000000010110110001011022212212211211211212211211212222111122221212121212111122212211111111222211111111111111111111111111", "positions_angstrom": [[7.484, 8.54, 6.017], [7.099, 0.85, 6.006], [1.597, 6.34, 5.675], [2.708, 10.416, 12.091], [5.32, 0.28, 11.672], [8.214, 0.08, 11.417], [4.735, 9.194, 8.684], [1.772, 9.268, 11.414], [6.748, 2.186, 5.139], [0.202, 9.851, 11.245], [2.865, 2.581, 6.142], [6.34, 3.605, 7.25], [8.898, 7.745, 6.064], [1.711, 3.65, 5.705], [1.023, 4.974, 6.316], [5.766, 0.5, 6.905], [9.558, 1.656, 13.95], [7.597, 4.563, 12.165], [5.43, 6.338, 5.78], [4.28, 2.982, 5.502], [6.636, 2.339, 11.065], [6.027, 9.98, 8.156], [9.657, 0.68, 7.836], [9.037, 2.927, 10.768], [5.428, 6.012, 7.396], [2.886, 7.628, 7.632], [1.308, 4.886, 7.918], [10.069, 2.174, 15.442], [2.302, 5.204, 12.338], [9.919, 5.189, 6.124], [6.689, 0.255, 9.402], [1.396, 6.376, 10.182], [6.574, 5.019, 8.032], [10.076, 2.051, 8.63], [5.82, 3.424, 5.709], [1.375, 2.954, 10.048], [6.695, 0.736, 10.933], [8.933, 1.926, 16.556], [1.316, 6.367, 11.817], [6.456, 7.503, 5.351], [10.297, 6.037, 12.262], [9.942, 4.739, 9.494], [7.07, 8.876, 7.565], [1.716, 7.884, 12.247], [7.561, 3.654, 10.823], [6.885, 4.535, 9.594], [6.484, 5.288, 13.161], [3.829, 0.989, 11.578], [9.268, 9.584, 10.481], [3.097, 2.569, 7.741], [2.08, 8.963, 5.545], [1.762, 10.338, 6.376], [2.645, 7.499, 6.027], [8.332, 1.097, 7.025], [2.472, 10.2, 7.82], [7.482, 9.965, 5.205], [10.321, 6.966, 8.075], [2.44, 8.886, 9.992], [4.007, 6.961, 5.338], [0.53, 5.819, 8.974], [9.211, 8.364, 13.412], [2.395, 1.121, 5.621], [9.401, 10.032, 8.955], [3.487, 1.337, 10.012], [0.201, 0.15, 6.705], [9.241, 6.435, 6.954], [7.943, 5.784, 7.645], [10.28, 3.166, 9.75], [3.154, 8.936, 8.553], [8.769, 8.071, 10.714], [2.869, 2.703, 9.35], [5.884, 4.93, 5.053], [5.603, 4.18, 21.931], [5.605, 7.681, 21.924], [8.13, 0.687, 22.125], [0.431, 7.493, 19.783], [8.128, 7.685, 22.122], [4.346, 0.681, 23.508], [5.386, 0.65, 19.832], [9.596, 4.183, 23.52], [2.876, 7.678, 22.115], [6.81, 5.618, 20.192], [3.858, 4.824, 19.082], [0.356, 0.694, 21.927], [6.19, 4.75, 14.63], [1.561, 5.837, 20.261], [4.348, 4.179, 23.513], [8.043, 2.269, 18.287], [2.698, 9.632, 18.527], [5.636, 2.433, 23.888], [3.966, 1.068, 17.919], [0.352, 4.181, 21.937], [9.596, 7.684, 23.509], [5.245, 4.102, 16.307], [0.119, 4.311, 19.858], [3.197, 2.427, 23.942], [1.144, 9.456, 20.091], [1.455, 2.597, 20.314], [0.388, 9.436, 23.871], [9.03, 0.401, 18.788], [1.765, 9.432, 22.404], [0.354, 7.68, 21.926], [2.88, 0.684, 22.117], [3.198, 9.429, 23.929], [9.508, 5.892, 20.355], [0.151, 0.893, 19.836], [5.522, 4.074, 19.854], [8.95, 4.512, 17.875], [8.447, 5.939, 23.941], [9.6, 0.685, 23.511], [5.607, 0.691, 21.929], [1.761, 2.431, 22.416], [4.318, 9.189, 17.139], [5.636, 9.432, 23.875], [1.27, 4.154, 18.166], [7.012, 5.933, 22.413], [2.765, 2.674, 18.604], [8.128, 4.184, 22.134], [10.22, 3.811, 15.47], [3.198, 5.934, 23.939], [8.159, 6.268, 18.869], [7.015, 9.436, 22.412], [4.224, 2.426, 19.993], [3.715, 3.948, 9.999], [7.697, 9.309, 18.432], [6.371, 3.77, 17.937], [4.345, 7.678, 23.503], [1.76, 5.928, 22.416], [8.449, 9.434, 23.94], [2.616, 5.738, 17.807], [0.387, 5.936, 23.887], [7.012, 2.435, 22.419], [2.239, 7.625, 18.482], [4.218, 6.18, 16.504], [6.791, 9.704, 20.215], [3.944, 9.834, 19.974], [3.421, 3.643, 16.864], [0.992, 1.408, 15.629], [9.471, 2.636, 19.688], [7.795, 10.152, 14.199], [8.449, 2.434, 23.947], [5.636, 5.932, 23.88], [0.388, 2.431, 23.89], [2.877, 4.18, 22.131], [9.268, 10.478, 13.355], [4.373, 7.934, 15.846], [1.589, 0.95, 18.466], [8.802, 7.079, 12.305], [10.147, 5.414, 16.452], [8.405, 9.062, 16.432], [1.877, 10.174, 15.222], [4.975, 0.677, 16.51], [7.18, 6.772, 13.189], [1.344, 5.873, 16.074], [5.576, 2.18, 15.81], [3.747, 2.414, 12.368], [9.038, 6.429, 15.526], [6.507, 0.602, 17.928], [6.934, 7.501, 17.973], [5.106, 5.179, 12.297], [6.809, 2.375, 20.152], [1.365, 9.529, 16.761], [9.049, 8.176, 19.369], [10.308, 6.525, 17.982], [2.922, 8.575, 14.872], [0.587, 9.981, 13.958], [5.982, 8.264, 15.121], [3.502, 0.553, 15.258], [3.706, 4.176, 11.808], [7.829, 8.363, 14.994]]}, "structure_after_r2SCAN": {"cell_angstrom": [10.5, 10.5, 29.0], "elements": "Si Si O O O O O Si O O Si O O O Si O O O Si O O Si Si O O O O Si O O O O Si O Si O Si O Si O O O O O Si O Si Si Si O O Si Si O O O O O O Si O O O O O Si O Si Si O Si O O O O Hf O Hf Hf Hf O O O O O O Hf Hf Hf O O O Hf Hf Hf O O O O O Hf O O O O Hf Hf O O Hf O Hf O O O Hf Hf O O O Hf Hf O O Hf O Hf Hf O Hf O Hf O O O O O O O O O O O O Ti Ti O Ti W O W Ti O O O O O O O O O O O O O O O O Ti Ti", "tags": "00011101010000001100100100011011000111101101111110000000010110110001011022212212211211211212211211212222111122221212121212111122212211111111222211111111111111111111111111", "positions_angstrom": [[7.484, 8.54, 6.017], [7.099, 0.85, 6.006], [1.597, 6.34, 5.675], [2.728, 10.465, 12.082], [5.332, 0.306, 11.676], [8.238, 0.189, 11.405], [4.735, 9.194, 8.684], [1.8, 9.315, 11.402], [6.748, 2.186, 5.139], [0.276, 9.936, 11.164], [2.865, 2.581, 6.142], [6.34, 3.605, 7.25], [8.898, 7.745, 6.064], [1.711, 3.65, 5.705], [1.023, 4.974, 6.316], [5.766, 0.5, 6.905], [9.463, 2.082, 13.883], [7.46, 4.44, 12.234], [5.43, 6.338, 5.78], [4.28, 2.982, 5.502], [6.591, 2.345, 10.932], [6.027, 9.98, 8.156], [9.657, 0.68, 7.836], [9.016, 2.953, 10.781], [5.428, 6.012, 7.396], [2.886, 7.628, 7.632], [1.308, 4.886, 7.918], [10.016, 2.639, 15.344], [2.216, 5.239, 12.357], [9.919, 5.189, 6.124], [6.703, 0.218, 9.401], [1.337, 6.401, 10.211], [6.574, 5.019, 8.032], [10.076, 2.051, 8.63], [5.82, 3.424, 5.709], [1.361, 2.923, 10.06], [6.692, 0.752, 10.91], [8.913, 2.392, 16.492], [1.255, 6.432, 11.854], [6.456, 7.503, 5.351], [10.23, 6.204, 12.334], [9.943, 4.727, 9.484], [7.07, 8.876, 7.565], [1.708, 7.947, 12.256], [7.524, 3.665, 10.828], [6.88, 4.574, 9.597], [6.396, 5.412, 13.025], [3.85, 1.035, 11.569], [9.31, 9.673, 10.502], [3.097, 2.569, 7.741], [2.08, 8.963, 5.545], [1.762, 10.338, 6.376], [2.645, 7.499, 6.027], [8.332, 1.097, 7.025], [2.472, 10.2, 7.82], [7.482, 9.965, 5.205], [10.321, 6.966, 8.075], [2.483, 8.88, 10.002], [4.007, 6.961, 5.338], [0.522, 5.818, 8.984], [9.081, 8.705, 13.456], [2.395, 1.121, 5.621], [9.391, 10.049, 8.949], [3.515, 1.356, 9.994], [0.201, 0.15, 6.705], [9.241, 6.435, 6.954], [7.943, 5.784, 7.645], [10.266, 3.158, 9.765], [3.154, 8.936, 8.553], [8.798, 8.176, 10.731], [2.86, 2.712, 9.352], [5.884, 4.93, 5.053], [5.517, 4.678, 21.85], [5.519, 8.179, 21.843], [8.045, 1.185, 22.044], [0.339, 7.992, 19.703], [8.042, 8.183, 22.041], [4.26, 1.178, 23.427], [5.305, 1.143, 19.758], [9.51, 4.681, 23.439], [2.79, 8.175, 22.034], [6.725, 6.128, 20.101], [3.814, 5.323, 18.966], [0.27, 1.191, 21.846], [6.052, 5.136, 14.55], [1.491, 6.334, 20.139], [4.262, 4.676, 23.433], [7.968, 2.741, 18.195], [2.626, 10.125, 18.443], [5.55, 2.93, 23.807], [3.884, 1.536, 17.839], [0.266, 4.679, 21.856], [9.511, 8.182, 23.428], [5.135, 4.623, 16.281], [0.052, 4.788, 19.797], [3.111, 2.924, 23.862], [1.056, 9.958, 19.994], [1.38, 3.087, 20.227], [0.302, 9.933, 23.79], [8.943, 0.886, 18.746], [1.679, 9.929, 22.323], [0.268, 8.177, 21.845], [2.794, 1.182, 22.037], [3.112, 9.926, 23.848], [9.438, 6.367, 20.247], [0.08, 1.387, 19.758], [5.455, 4.564, 19.78], [8.878, 5.016, 17.741], [8.361, 6.437, 23.861], [9.514, 1.183, 23.43], [5.521, 1.189, 21.848], [1.675, 2.929, 22.336], [4.29, 9.66, 17.042], [5.55, 9.93, 23.795], [1.181, 4.648, 18.082], [6.927, 6.431, 22.332], [2.685, 3.153, 18.509], [8.042, 4.682, 22.053], [10.153, 4.282, 15.367], [3.112, 6.432, 23.858], [8.072, 6.744, 18.777], [6.929, 9.933, 22.331], [4.145, 2.925, 19.893], [3.655, 3.997, 9.967], [7.632, 9.798, 18.386], [6.317, 4.286, 17.865], [4.259, 8.176, 23.422], [1.674, 6.426, 22.335], [8.363, 9.932, 23.859], [2.515, 6.244, 17.77], [0.301, 6.433, 23.807], [6.926, 2.933, 22.338], [2.146, 8.134, 18.396], [4.137, 6.667, 16.456], [6.701, 10.186, 20.137], [3.862, 10.325, 19.889], [3.324, 4.102, 16.777], [0.956, 1.885, 15.488], [9.401, 3.134, 19.564], [7.732, 10.562, 14.251], [8.363, 2.931, 23.866], [5.55, 6.43, 23.799], [0.302, 2.928, 23.81], [2.791, 4.678, 22.05], [9.173, 10.868, 13.377], [4.356, 8.397, 15.766], [1.5, 1.442, 18.367], [8.792, 7.34, 12.39], [10.076, 5.883, 16.37], [8.531, 9.584, 16.45], [1.832, 10.638, 15.118], [4.905, 1.175, 16.427], [7.098, 6.869, 12.839], [1.274, 6.341, 15.997], [5.502, 2.689, 15.788], [3.747, 2.469, 12.332], [8.93, 6.887, 15.426], [6.437, 1.088, 17.849], [6.91, 7.994, 17.801], [5.025, 5.268, 12.145], [6.732, 2.867, 20.068], [1.324, 10.015, 16.658], [8.947, 8.641, 19.325], [10.224, 7.042, 17.861], [2.914, 9.058, 14.777], [0.494, 10.374, 13.895], [6.015, 8.605, 15.067], [3.455, 1.031, 15.152], [3.627, 4.231, 11.78], [7.868, 8.758, 15.123]]}, "run_times": ["melt and quench of 2 cells with the learned potential PET-MAD, 64 runs (170 atoms): 3,708 to 6,446 s each on 4 vCPUs (AMD EPYC).", "r²SCAN relaxation, 128 runs (170 atoms): 111 to 1,023 s each on 16 vCPUs (AMD EPYC, Intel Xeon).", "HSE06 single point, 4 runs (170 atoms): 633 to 946 s each on 16 vCPUs (AMD EPYC, Intel Xeon)."]}